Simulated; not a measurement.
{"film": "amorphous Ge₂As₃Se₅", "guest": "Mn", "charge": "0", "method": "Plane-wave PAW DFT in our DFT code, at Γ, in fixed periodic cells with one added atom of the guest. Many starts were proposed by a learned potential, and r²SCAN found every structure here, with a cutoff of 330 eV, coarse grids and a held total spin. Energies are single points at those structures, with a free spin and the program's search for lower electronic states, in r²SCAN, r²SCAN+rVV10 and PBEsol at 570 eV, and in HSE06 and DD-PBE0 at 510 eV. (The cutoffs are smooth, and the program's warnings quote their upper ends, 10% higher.) Another method may prefer another site, spin or path than r²SCAN's. DD-PBE0 is PBE0 with 1/ε∞ of exact exchange, here 0.14. A full shell with a wide gap was tested for a magnetic state only in r²SCAN. There is no spin–orbit coupling, and no thermal or zero-point term. A cell's highest filled and lowest empty Kohn–Sham levels are given where they lie at the guest, shifted for its images, which can put them outside the gap.", "cells": "The film is modelled by 6 periodic cells, with no surface, which were chosen from 10 for a low energy and a wide gap. First a learned NEP potential quenched them from the melt at a median rate of about 0.5 K/ps under 0.3 GPa, and the learned PET-MAD-S 1.6 annealed those. r²SCAN, in an earlier build of our DFT code, then aged each by keeping whichever of over 100 local disturbances lowered it, and r²SCAN+rVV10 relaxed it to zero stress. This record uses 2 of them.", "check_against_measurements": "This film and charge haven't been checked. In the method's main check, which it missed, singly charged ions' barriers in SiO₂ and As₂Se₃ were about a quarter too low. Six looser comparisons were from 56% too low to 31% too high, and four disputed or doubtful measurements were missed by factors of 2 to 9.", "known_errors": "Cells' barriers scatter by a median 21% of their mean. A missed chain leaves a barrier too high, and a missed site too low. Searched twice as hard from another seed, 11 barriers under 2.8 eV moved by a mean of 7% (37% at worst). Higher ones are usually too high: 11 moved by a mean of 12% (39% at worst), mostly downwards. The RPA, at r²SCAN's structures, differed from 113 full shells' barriers by a mean of 4%, and VASP's r²SCAN from 14 barriers by 1%. In cells four times as large, 9 barriers at charge +1 moved by a mean of 1.4%, and 3 other saddles weren't found again. Real films have rarer and deeper traps, and other defects, than a few small cells do.", "film_alone": {"atoms_in_a_cell": {"As": 30, "Ge": 20, "Se": 50}, "density_g_per_cm3": 4.48, "r²SCAN_permittivity_at_Γ_as_a_median_of_three_cells": {"static": 9.21, "optical": 6.99}, "gap_at_Γ_eV": {"r²SCAN": 1.32, "r²SCAN+rVV10": 1.31, "PBEsol": 1.06, "HSE06": 1.78, "DD-PBE0": 1.85}, "flaws_summed_over_these_cells": {"As with 4 bonds": 1, "Ge with 3 bonds": 2, "Ge with 2 bonds": 2, "Se with 3 bonds": 3, "Se with 1 bonds": 2}}, "definitions": "A cell's barrier is the highest top on the lowest chain of hops found that takes the guest from its lowest site to a site at least 10 Å away, and counts from the lowest site. The search, in r²SCAN, pulled the guest from the low sites in many directions, ran elastic bands between some of them, converged the saddles that mattered, and relaxed to both sides of each. The other methods were run only at the first site and r²SCAN's one or two highest tops, so they can miss their own highest. It's that atom's own barrier, with no field and no other defect. The charge is the whole cell's, and the barrier has no correction for its images. The film's strain energy is that of its atoms as they stand, with the guest taken away, over the untouched film. Its lasting change compares the last site with the first, each emptied and relaxed. Two of the film's atoms count as bonded up to 0.33 Å over their covalent radii's sum, unless both are Si, Ge, B or P and they share two or more N, O or C neighbours. A bond is listed as broken or made only if their distance also changes by over 0.5 Å, and a metal's contacts with metals, Si or Ge aren't listed.", "this_charge's_mean_energy_over_the_stablest_at_mid-gap_eV": {"r²SCAN": 0.0, "HSE06": 0.0}, "mean_barrier_eV": {"r²SCAN": 1.12, "r²SCAN+rVV10": 1.11, "PBEsol": 1.0, "HSE06": 1.25, "DD-PBE0": 1.14}, "methods_spread_percent_of_r²SCAN's": 22, "methods_agree_on_the_cells'_order": false, "rates": {"about": "log₁₀ of the rate a second of such a move, from each method's mean barrier, with an assumed prefactor of 10¹³ a second, no field, and the film and the charge unchanged. An error of 0.2 eV is 1.5 powers of ten at 400 °C.", "100 °C": {"r²SCAN": -2.1, "r²SCAN+rVV10": -2.0, "PBEsol": -0.5, "HSE06": -3.9, "DD-PBE0": -2.4, "r²SCAN's_slowest_and_fastest_cells": [-3.0, -1.4]}, "400 °C": {"r²SCAN": 4.6, "r²SCAN+rVV10": 4.7, "PBEsol": 5.5, "HSE06": 3.6, "DD-PBE0": 4.5, "r²SCAN's_slowest_and_fastest_cells": [4.2, 5.0]}}, "by_cell": {"cell 1": {"search": "5 paths that a learned potential proposed, 287 pulls (90 of them drawing together atoms of the film that had lost a bond) and 16 bands met 173 sites and 33 converged saddles, in 21,382 force calls, of which the last 3,899 gained little or nothing.", "barrier_eV": {"r²SCAN": 1.06, "r²SCAN+rVV10": 1.06, "PBEsol": 0.81, "HSE06": 1.28, "DD-PBE0": 1.12}, "r²SCAN": {"lowest_site": {"film's_bonds_changed": {"broken": {"As–Se": 1, "As–As": 1, "Ge–Se": 1}, "made": {"As–Se": 1, "Ge–Se": 1}}, "neighbours_Å": "Se 2.47, As 2.56, Se 2.59, As 2.73", "guest's_Bader_charge_e": 1.05, "cell's_moment_μB": 5.0, "guest's_Hirshfeld_moment_μB": 4.45, "highest_filled_level": {"over_the_film's_valence_edge_eV": 0.31, "share_on_the_guest": 0.13}, "film's_strain_energy_eV": 1.42, "atoms_within_3.6_Å_of_the_guest_xyz": "Se -2.31 -0.51 -0.72; As -0.52 1.08 2.27; Se 1.48 -1.73 1.23; As 1.26 1.89 -1.51; Ge -2.77 1.71 -1.18; As 0.45 -0.87 3.35"}, "highest_top": {"distance_from_the_lowest_site_Å": 3.5, "film's_bonds_changed_since_then": {"made": {"As–Se": 1}}, "neighbours_Å": "Se 2.50, Se 2.57, Se 2.59, Se 2.62, As 2.93", "guest's_Bader_charge_e": 1.1, "cell's_moment_μB": 5.0, "guest's_Hirshfeld_moment_μB": 4.35, "film's_strain_energy_eV": 1.86, "atoms_within_3.6_Å_of_the_guest_xyz": "Se 1.24 1.39 -1.68; Se -0.50 1.88 1.67; Se 0.18 -1.72 1.94; Se -1.78 -1.68 -0.94; As 2.40 -1.07 -1.30; As 1.39 -2.90 0.14"}, "hops": [{"top_eV": 1.03, "neighbours_at_the_top_Å": "Se 2.57, Se 2.61, Se 2.65, Se 2.71, Se 2.92, As 2.96", "next_site_eV": 0.82, "neighbours_there_Å": "Se 2.45, As 2.55, Se 2.57, Se 2.60, Se 2.81", "guest_moves_Å": 2.6, "film's_largest_move_Å": 0.8, "lesser_sites_passed": 1}, {"top_eV": 1.06, "neighbours_at_the_top_Å": "Se 2.50, Se 2.57, Se 2.59, Se 2.62, As 2.93", "next_site_eV": 0.3, "neighbours_there_Å": "Se 2.49, Se 2.60, Se 2.66, Se 2.71, Se 2.81", "guest_moves_Å": 2.2, "film's_largest_move_Å": 1.0, "lesser_sites_passed": 1}, {"top_eV": 0.92, "neighbours_at_the_top_Å": "Se 2.50, Se 2.60, Se 2.63, Se 2.77, Se 3.08", "next_site_eV": 0.69, "neighbours_there_Å": "Se 2.50, Se 2.56, Se 2.56, As 2.61, Se 2.76", "guest_moves_Å": 3.5, "film's_largest_move_Å": 0.8}, {"top_eV": 0.85, "top_is": "the highest point of a pull or a band, as no saddle converged", "neighbours_at_the_top_Å": "Se 2.42, As 2.57, Se 2.58, Se 2.58, As 3.03", "next_site_eV": 0.29, "neighbours_there_Å": "Se 2.47, As 2.63, Se 2.67, Se 2.78, Se 2.93", "guest_moves_Å": 1.8, "film's_largest_move_Å": 1.7}, {"top_eV": 0.92, "neighbours_at_the_top_Å": "Se 2.45, Se 2.52, As 2.56, Se 2.58, As 2.74, As 2.95, Ge 3.04", "next_site_eV": 0.62, "neighbours_there_Å": "Se 2.49, Se 2.53, As 2.55, Se 2.69, As 2.70, As 3.14", "guest_moves_Å": 3.3, "film's_largest_move_Å": 2.1, "lesser_sites_passed": 2}, {"top_eV": 0.86, "neighbours_at_the_top_Å": "Se 2.46, As 2.50, Se 2.51, As 2.76, As 3.06", "next_site_eV": 0.85, "neighbours_there_Å": "Se 2.47, As 2.50, Se 2.53, Se 2.79, As 2.88, As 3.03, Ge 3.07", "guest_moves_Å": 1.2, "film's_largest_move_Å": 0.6}], "film's_bonds_changed_at_the_end": {"broken": {"As–Se": 1, "Ge–Se": 1}, "made": {"As–Se": 1, "Ge–Se": 1}}, "lasting_change_in_the_film_eV": 0.21}}, "cell 2": {"search": "209 pulls and 10 bands met 118 sites and 19 converged saddles, in 12,119 force calls, of which the last 4,328 gained little or nothing.", "barrier_eV": {"r²SCAN": 1.18, "r²SCAN+rVV10": 1.16, "PBEsol": 1.19, "HSE06": 1.21, "DD-PBE0": 1.16}, "r²SCAN": {"lowest_site": {"film's_bonds_changed": {"broken": {"As–Se": 2, "Ge–Se": 1}, "made": {"As–Se": 1, "As–Ge": 1}}, "neighbours_Å": "Se 2.48, As 2.61, Se 2.65, Se 2.71, Se 2.73", "guest's_Bader_charge_e": 1.11, "cell's_moment_μB": 5.0, "guest's_Hirshfeld_moment_μB": 4.42, "film's_strain_energy_eV": 1.5, "atoms_within_3.6_Å_of_the_guest_xyz": "Se -0.41 2.21 1.04; As -1.37 -0.67 -2.11; Se 1.41 -2.24 -0.16; Se -1.76 -1.67 1.20; Se 1.74 1.20 -1.73; Ge 2.02 1.59 2.00"}, "highest_top": {"distance_from_the_lowest_site_Å": 9.3, "film's_bonds_changed_since_then": "none", "neighbours_Å": "Se 2.57, Se 2.68, Se 2.68, Se 2.80", "guest's_Bader_charge_e": 1.17, "cell's_moment_μB": 5.0, "guest's_Hirshfeld_moment_μB": 4.57, "film's_strain_energy_eV": 1.7, "atoms_within_3.6_Å_of_the_guest_xyz": "Se 1.80 -0.23 -1.83; Se -0.01 -2.30 1.37; Se -1.60 1.10 1.85; Se -1.11 1.42 -2.14; Se 1.69 2.47 1.24; Se -1.63 -1.91 -2.06; As -0.24 -0.51 -3.38"}, "hops": [{"top_eV": 0.89, "neighbours_at_the_top_Å": "Se 2.45, Se 2.64, As 2.69, Se 2.76", "next_site_eV": 0.34, "neighbours_there_Å": "Se 2.51, Se 2.51, As 2.54, Se 2.56, Ge 3.01", "guest_moves_Å": 4.5, "film's_largest_move_Å": 0.4, "lesser_sites_passed": 3}, {"top_eV": 0.77, "neighbours_at_the_top_Å": "Se 2.46, Se 2.52, As 2.55, As 2.88", "next_site_eV": 0.59, "neighbours_there_Å": "Se 2.50, Se 2.55, As 2.63, Se 2.66, As 2.81", "guest_moves_Å": 2.1, "film's_largest_move_Å": 0.5, "lesser_sites_passed": 1}, {"top_eV": 1.08, "neighbours_at_the_top_Å": "Se 2.45, Se 2.46, Se 2.58", "next_site_eV": 0.86, "neighbours_there_Å": "Se 2.50, Se 2.50, Se 2.65, Se 2.69, Se 2.83, Ge 3.06", "guest_moves_Å": 3.0, "film's_largest_move_Å": 0.5}, {"top_eV": 1.18, "neighbours_at_the_top_Å": "Se 2.57, Se 2.68, Se 2.68, Se 2.80", "next_site_eV": 0.95, "neighbours_there_Å": "Se 2.59, Se 2.63, Se 2.73, Se 2.77, Se 2.81", "guest_moves_Å": 4.1, "film's_largest_move_Å": 0.9, "lesser_sites_passed": 4}], "film's_bonds_changed_at_the_end": "none", "lasting_change_in_the_film_eV": 0.0}}}, "doubts": ["Some of these results are doubtful; see the notes after them."], "notes_on_the_results": {"doubts": ["At the highest top in cell 1, the program questions the state or energy in HSE06 and DD-PBE0 (gap_may_close).", "At the lowest site in cell 1, the guest binds to or undoes a flaw of the cell's own (As with 4 bonds, Ge with 2 bonds, Se with 1 bonds), which may hold some of the charge, and may be rarer in a real film.", "At the lowest site in cell 2, the guest binds to or undoes a flaw of the cell's own (Se with 3 bonds), which may hold some of the charge, and may be rarer in a real film."]}, "run_times": ["further relaxations at one charge, in r²SCAN at the searches' cutoff, in our DFT code, 2 runs (101 atoms): 318 to 352 s each on one H100.", "a stretch of the search for hops, in r²SCAN at the searches' cutoff, in our DFT code, 4 runs (101 atoms): 871 to 2,780 s each on one H100.", "searches for saddles and their ends with a learned potential, and not DFT, 2 runs (101 atoms): 488 to 549 s each on one shared H100.", "saddles from proposed paths, in r²SCAN at the searches' cutoff, in our DFT code (101 atoms): 522 s on one H100.", "bands that could complete a lower chain, in r²SCAN at the searches' cutoff, in our DFT code, 2 runs (101 atoms): 82 to 113 s each on one H100.", "single points in r²SCAN, with the search for lower states, in our DFT code, 8 runs (100 to 101 atoms): 250 to 4,900 s each on 8 vCPUs (AMD EPYC 9755).", "single points in r²SCAN, then r²SCAN+rVV10, then PBEsol, with the search for lower states, in our DFT code, 6 runs (101 atoms): 657 to 1,152 s each on 8 vCPUs (AMD EPYC 9755).", "single points in HSE06, then DD-PBE0, with the search for lower states, in our DFT code, 6 runs (101 atoms): 48 to 81 s each on one H100.", "relaxations of the film with the guest taken out, in r²SCAN at the searches' cutoff, in our DFT code, 2 runs (100 atoms): 810 to 849 s each on 4 vCPUs (AMD EPYC 9755)."]}